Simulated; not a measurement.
{"formula": "ZrNi", "space_group": "Cmcm", "property": "relaxed structure and ground state", "method": {"name": "vdW-DF3-opt2", "program": "VASP 6.6.1", "in_general": "The crystal is relaxed with density functional theory in VASP, a plane-wave PAW code, using vdW-DF3-opt2, a nonlocal van der Waals functional, with spin. DFT starts from a learned potential's guess (PET-MAD or PET-OMat) where that lies near the starting structure, and from the starting structure too where the guess goes far. A few collinear magnetic orders are tried wherever a moment survives, and the relaxation keeps the starting symmetry unless such an order lowers it. All this is at 0 K, for perfectly ordered crystals, without zero-point energy, spin–orbit coupling or a Hubbard U. VASP gives the energies, forces and stresses, and our own optimiser moves the atoms and the cell, with the stress corrected for the finite cutoff."}, "values": {"volume_Å3_per_atom": 16.43, "density_g_per_cm3": 7.58, "formation_energy_eV_per_atom": -0.505, "band_gap_eV": 0.0, "magnetic_order": "none"}, "structure": {"cell": {"a": 3.286, "b": 9.919, "c": 4.032}, "sites": [["Zr", "4c", 0, 0.139, 0.25], ["Ni", "4c", 0, 0.4161, 0.25]], "relaxed_in": "vdW-DF3-opt2", "starting_structure": "a measured one from the Crystallography Open Database", "before_relaxation": {"space_group": "Cmcm", "cell": {"a": 3.268, "b": 9.937, "c": 4.101}, "sites": [["Zr", "4c", 0, 0.1391, 0.25], ["Ni", "4c", 0, 0.4183, 0.25]]}}, "measured": ["Measured at an unlisted temperature: a = 3.268 Å, b = 9.937 Å and c = 4.101 Å (Kirkpatrick et al., Acta Crystallographica 15, 252, 1962; COD 2310219). The relaxed volume is 1.3% smaller. In the measured cell, the relaxed fractional coordinates put every atom within 0.03 Å of its measured place."], "notes_on_the_results": {"notes": ["Relaxed ZrNi: space group Cmcm, 4 atoms in the primitive cell, 16.43 Å³ per atom, 7.58 g/cm³", "Neighbours: Zr has 7 Ni (4 at 2.66, 1 at 2.75 and 2 at 2.76 Å) and 8 Zr (2 at 3.29, 4 at 3.41 and 2 at 3.42 Å). Ni has 2 Ni at 2.61 Å and 7 Zr (4 at 2.66, 1 at 2.75 and 2 at 2.76 Å).", "Formation energy: −0.505 eV per atom, from hcp Zr (space group P6_3/mmc) and ferromagnetic fcc Ni (space group Fm-3m).", "Magnetism: no moments. No lower state came from starting with parallel or opposed spins.", "Band gap (vdW-DF3-opt2): none, so it is a metal. The density of states at the Fermi level, averaged over about 0.1 eV, is 0.63 per eV per atom."]}, "run_times": {"this_calculation": ["VASP, vdW-DF3-opt2 single point, 11 runs (light settings): from 27 s (4 atoms, 72 k-points, spin-polarised) to 3.6 min (8 atoms, 192 k-points, spin-polarised) on 16 vCPUs, summing to 16 min.", "The learned potential PET-OMat, finite-difference Hessian to precondition DFT's relaxation, 2 runs (4 atoms): 11 to 16 s each on 4 vCPUs (Intel Xeon).", "VASP, vdW-DF3-opt2 relaxation, 2 runs (4 atoms): 2.4 min (270 k-points, 5 steps) and 6.7 min (1,728 k-points, 3 steps) on 16 vCPUs.", "VASP, vdW-DF3-opt2 single point with band energies (4 atoms, 648 k-points, bands at 268 k-points): 2.2 min on 16 vCPUs (AMD EPYC).", "Together these used 7.3 vCPU-hours."]}}